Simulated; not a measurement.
{"formula": "Ba2NiSb2", "space_group": "C2/m", "property": "optical response and colour of a metal", "method": {"name": "r²SCAN+rVV10", "program": "dft", "known_error": "In our tests on 21 metals, its reflectance near 633 nm missed the measured one by 4 percentage points in the median, but by 19 to 28 in copper, TiN and AuAl₂, and in an earlier test by 38 in VN."}, "notes": ["The spectrum is that of independent particles, without local fields or spin–orbit coupling. The free electrons' damping isn't calculated, but taken as 0.1 eV. The transitions between bands are smeared by 0.1 eV, and their lifetimes, which would smooth peaks and dips, are left out.", "A reflectance is a flat surface's at normal incidence, and the colour is that of its mirror reflection in daylight. They and ε are means over polarisations. The film is free-standing and has that mean ε, and the sunlight is AM1.5G. The sphere is far smaller than the wavelength, and a value for a range is a mean over photon energy.", "The lowest plasmon is taken as the first energy at which ε₁ rises through zero with an ε₂ under 2, or under 5 if that zero is sharp. The strongest peak of energy loss can lie far higher. Over 8 eV ε₁ often grazes zero, so the plasmon can be many eV wide, and another zero could have counted. Its energy hasn't been tested against measurement."], "structure": {"cell": {"a": 12.616, "b": 4.414, "c": 12.167, "beta": 108.21}, "sites": [["Ba", "4i", 0.0845, 0, 0.4004], ["Ba", "4i", 0.3111, 0, 0.8673], ["Ni", "4i", 0.4265, 0, 0.1838], ["Sb", "4i", 0.0449, 0, 0.899], ["Sb", "4i", 0.3478, 0, 0.3472]], "relaxed_in": "r²SCAN+rVV10", "starting_structure": "a guess, made by putting other elements into a known structure and scaling its cell"}, "values": {"unscreened_plasma_energy_of_free_electrons_eV": 1.92, "least_unscreened_plasma_energy_over_polarisations_eV": 0.76, "polarisation_of_plasmon_and_onset": "in the direction in which the crystal conducts best", "lowest_plasmon_eV": 10.79, "interband_onset_eV": null, "reflectance_percent": {"450 nm": 31, "550 nm": 35, "633 nm": 38, "650 nm": 38}, "permittivity_at_633_nm": {"ε1": 3.4, "ε2": 9.6}, "interband_ε2": {"0.5 eV": 14, "0.75 eV": 6.3, "1 eV": 6.0, "1.25 eV": 15, "1.5 eV": 15, "2 eV": 9.6, "3 eV": 7.5, "5 eV": 6.9}, "colour_CIELAB": {"L*": 66, "a*": 3, "b*": 5, "C*": 6}, "sunlight_absorbed_by_an_opaque_piece_percent": 61, "daylight_through_a_10_nm_film_percent": 45, "width_of_hyperbolic_range_eV": 0.38, "absorption_of_a_small_sphere_in_water_um2_per_um3": {"400 to 700 nm": 18, "700 to 1350 nm": 6.3}, "mean_interband_ε2_from_800_to_2500_nm": 11}, "ground_state": {"method": "r²SCAN+rVV10", "program": "dft", "energy_above_hull_meV_per_atom": 89, "magnetic_order": "none"}, "notes_on_the_results": {"notes": ["The free electrons' plasma energy is 1.92 eV (3.0 along b, 1.3 at 24° from a and 0.8 at 42° from c). The plasmon is given for light polarised in the direction in which the crystal conducts best. That polarisation's ε₁ first rises through zero at 1.02 eV, but with an ε₂ of 6.3 that is too damped to count as a plasmon. The lowest zero that is sharp, or has little loss, is the plasmon at 10.79 eV.", "Up to 8 eV, the mean ε₂ of the transitions between bands has local peaks of 15 at 1.4 eV and 8.2 at 4.4 eV. For light polarised in the direction in which the crystal conducts best, the ε₂ of the transitions between bands is already over 1 at 0.3 eV, the lowest energy that is looked at, so no onset is given. A clear window, in which it stays under 1 just above the plasmon, is looked for only where the plasmon lies under 5 eV.", "At 633 nm, by axis, ε is −0.46 + 13i at 14° from c, 2.6 + 8.5i along b and 8.2 + 7.7i at 32° from a. Depending on the polarisation, the reflectance runs from 32 to 47%, a contrast of 15 points.", "The absorption of a small sphere of it in water has no strong, clear peak between 0.5 and 5 eV, but rises to 55 μm² per μm³ by 5 eV. The sphere's plasmon needs ε₁ near −3.5 and a small ε₂.", "From 0.43 eV to 0.81 eV the crystal is hyperbolic: ε₁ is negative for one polarisation and positive for another, and in both larger in size than ε₂. The loss matters least at 0.72 eV, where ε is −16 + 14i along b and 14 + 4.2i at 17° from c. Its lower end is set by the positive ε₁, and just beyond it ε is 8.2 + 8.4i at 49° from a. Its upper end is set by the negative ε₁, and just beyond it ε is −9.8 + 9.9i along b."]}, "run_times": {"this_property": ["r²SCAN+rVV10 single point with independent-particle optics (10 atoms, 180 k-points, 186 bands, k·p interpolation between the k-points): 60 s on 16 vCPUs (AMD EPYC)."]}}